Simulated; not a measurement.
{"formula": "Na2SnO3", "space_group": "C2/c", "property": "relaxed structure and formation energy", "method": {"name": "r²SCAN", "program": "dft", "known_error": "On oxides and halides in our tests, it missed measured formation enthalpies by 0.07 eV per atom and volumes by 1% on average. Its competing phases and elements may have used any of our builds. Put on one zero, their energies agreed within 0.13 meV per atom in nine of ten, but about one magnetic run in fifty ended in another state."}, "notes": ["A learned potential took the relaxation's first steps, and DFT finished it. No distortion of lower symmetry was looked for, except any that an order of spins or orbitals brings, so the crystal may be unstable against one.", "The values with spin–orbit coupling rest on a further run, with no atom moved. All the others leave it out.", "The hull is built from a list of measured and predicted phases of these elements, in the same method. Most of those were relaxed by a learned potential and then loosely by DFT, which in a few left the potential's cell as it was.", "A label such as Na1 counts that element's sites, in the structure's order.", "The formation energy is relative to bcc Na, grey Sn and O₂ molecules.", "The relaxed crystal is itself among the listed phases, one from the Materials Project.", "The gap in r²SCAN is typically 20 to 30% too narrow, by our tests."], "values": {"formation_energy_eV_per_atom": -1.925, "energy_above_hull_meV_per_atom": 0, "cohesive_energy_eV_per_atom": 4.25, "band_gap_eV": 3.42, "gap_is_direct": false, "least_direct_gap_eV": 3.48, "density_g_per_cm3": 4.9, "volume_Å3_per_atom": 12.01, "magnetic_order": "none", "formation_energy_with_spin_orbit_eV_per_atom": -1.921, "band_gap_with_spin_orbit_eV": 3.43, "least_direct_gap_with_spin_orbit_eV": 3.48, "dimensions_of_bonding": 3, "is_polar": false, "nearest_neighbours_Å": {"Sn–O": 2.1, "Na–O": 2.28}, "neighbours": {"Na1 and Na3": "6 O at 2.28 to 2.53 Å [NaO₆ octahedron, angles 78 to 103°]", "Na2": "6 O (4 at 2.34 and 2 at 2.35 Å) [NaO₆ octahedron, angles 82 to 98°]", "Sn1 and Sn2": "6 O at 2.10 to 2.11 Å [SnO₆ octahedron, angles 81 to 94°]", "O1, O2 and O3": "2 Sn at 2.10 to 2.11 Å and 4 Na at 2.28 to 2.53 Å"}, "shortest_distances_of_other_pairs_Å": {"Na–Na": 3.03, "Sn–Sn": 3.19, "Na–Sn": 3.19}, "lowest_mixture_of_other_formulas": [{"formula": "Na4Sn3O8", "space_group": "P4_132", "share_of_atoms": 0.625, "formation_energy_eV_per_atom": -1.883, "structure_is_from": "the Materials Project"}, {"formula": "Na4SnO4", "space_group": "P-1", "share_of_atoms": 0.375, "formation_energy_eV_per_atom": -1.71, "structure_is_from": "the Materials Project"}], "energy_above_that_mixture_meV_per_atom": -107}, "measured": ["Measured: band gap 4.2 eV (powder, diffuse reflectance at room temperature).", "Measured on Na2SnO3 (phase not stated): formation enthalpy -276 kcal/mol (298 K).", "Measured on Na2SnO3 (phase not stated): formation enthalpy -276 kcal/mol, or -1.99 eV/atom (298 K)."], "structure": {"cell": {"a": 5.53, "b": 9.587, "c": 11.031, "beta": 99.8}, "sites": [["Na", "4c", 0.25, 0.25, 0], ["Na", "4e", 0, 0.5853, 0.25], ["Na", "8f", 0.2369, 0.4212, 0.4998], ["Sn", "4e", 0, 0.2511, 0.25], ["Sn", "4e", 0, 0.9184, 0.25], ["O", "8f", 0.0954, 0.0847, 0.1438], ["O", "8f", 0.1472, 0.4009, 0.1431], ["O", "8f", 0.1488, 0.2304, 0.6444]], "relaxed_in": "r²SCAN", "before_relaxation": {"source": "a calculated one from the Materials Cloud three-dimensional crystals database, as copied in the data set Massive Atomic Diversity", "space_group": "C2/c", "cell": {"a": 5.548, "b": 9.618, "c": 11.095, "beta": 99.78}, "sites": [["Na", "4c", 0.25, 0.25, 0], ["Na", "4e", 0, 0.5854, 0.25], ["Na", "8f", 0.2374, 0.421, 0.4999], ["Sn", "4e", 0, 0.2512, 0.25], ["Sn", "4e", 0, 0.9186, 0.25], ["O", "8f", 0.0948, 0.0848, 0.1438], ["O", "8f", 0.1474, 0.4007, 0.1429], ["O", "8f", 0.149, 0.23, 0.6443]]}}, "notes_on_the_results": {"notes": ["Through their 6 O, Na1 and Na3 each share edges with 8 Na and 4 Sn, and corners with 2 Na (Na–O–Na 167°) and 4 Sn. Through its 6 O, Na2 shares edges with 6 Na and 6 Sn, and corners with 6 Na (Na–O–Na 167°). Through its 6 O, each Sn shares edges with 9 Na and 3 Sn, and corners with 6 Na.", "Another structure of this formula, one from the Materials Project in space group C2/m, is level with the crystal, and has nearly the same volume.", "No moments survive from a start with parallel spins.", "The band gap is indirect, from the zone-boundary point k = (0, 1, 0) to Γ. The least direct gap lies at Γ. Here k is in the reciprocal axes of the conventional cell."]}, "run_times": {"relaxation_and_ground_state": ["The learned potential PET-MAD, first guess at the structure, which DFT may not use (24 atoms): 14 s on 4 vCPUs (Intel Xeon).", "r²SCAN single point, 2 runs (24 atoms): 13 s (24 k-points) and 23 s (32 k-points, spin-polarised) on 4 vCPUs (AMD EPYC).", "r²SCAN single point (24 atoms, 147 k-points): 10 s on 16 vCPUs (AMD EPYC).", "r²SCAN relaxation (24 atoms, 32 k-points, 5 steps): 10 s on 16 vCPUs (AMD EPYC).", "r²SCAN single point with band energies, 2 runs (24 atoms, 32 k-points): 10 s (bands at 46 k-points) and 12 s (bands at 109 k-points) on 16 vCPUs (AMD EPYC).", "r²SCAN+SOC single point with band energies (24 atoms, 24 k-points, bands at 12 k-points): 17 s on 16 vCPUs (AMD EPYC).", "Together these used 19 vCPU-minutes."]}}